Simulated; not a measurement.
{"formula": "Ca4Au5Si2", "space_group": "P2/m", "property": "optical response and colour of a metal", "method": {"name": "r²SCAN", "program": "dft", "known_error": "In our tests on 21 metals, its reflectance near 633 nm missed the measured one by 4 percentage points in the median, but by 19 to 28 in copper, TiN and AuAl₂, and in an earlier test by 38 in VN."}, "notes": ["The spectrum is that of independent particles, without local fields or spin–orbit coupling. The free electrons' damping isn't calculated, but taken as 0.1 eV. The transitions between bands are smeared by 0.1 eV, and their lifetimes, which would smooth peaks and dips, are left out.", "A reflectance is a flat surface's at normal incidence, and the colour is that of its mirror reflection in daylight. They and ε are means over polarisations. The film is free-standing and has that mean ε, and the sunlight is AM1.5G. The sphere is far smaller than the wavelength, and a value for a range is a mean over photon energy.", "r²SCAN puts the filled d bands of Au too high, so any transitions from them begin too low, in a true metal by some tenths of an eV.", "The lowest plasmon is taken as the first energy at which ε₁ rises through zero with an ε₂ under 2, or under 5 if that zero is sharp. The strongest peak of energy loss can lie far higher. Over 8 eV ε₁ often grazes zero, so the plasmon can be many eV wide, and another zero could have counted. Its energy hasn't been tested against measurement."], "structure": {"cell": {"a": 7.071, "b": 4.156, "c": 8.354, "beta": 88.91}, "sites": [["Ca", "2m", 0.2413, 0, 0.3955], ["Ca", "2m", 0.2807, 0, 0.8728], ["Au", "1b", 0, 0.5, 0], ["Au", "2n", 0.0804, 0.5, 0.6563], ["Au", "2n", 0.3564, 0.5, 0.1399], ["Si", "2n", 0.4323, 0.5, 0.6262]], "relaxed_in": "r²SCAN", "starting_structure": "a calculated one from the Alexandria database"}, "values": {"unscreened_plasma_energy_of_free_electrons_eV": 3.77, "least_unscreened_plasma_energy_over_polarisations_eV": 3.2, "polarisation_of_plasmon_and_onset": "in the direction in which the crystal conducts best", "lowest_plasmon_eV": 11.37, "interband_onset_eV": null, "reflectance_percent": {"450 nm": 44, "550 nm": 53, "633 nm": 56, "650 nm": 55}, "permittivity_at_633_nm": {"ε1": -10, "ε2": 11}, "interband_ε2": {"0.5 eV": 57, "0.75 eV": 37, "1 eV": 27, "1.25 eV": 27, "1.5 eV": 27, "2 eV": 10, "3 eV": 8.0, "5 eV": 5.7}, "plasmonic_quality_−ε1/ε2_at_633_nm": 0.91, "colour_CIELAB": {"L*": 78, "a*": -1, "b*": 8, "C*": 8}, "sunlight_absorbed_by_an_opaque_piece_percent": 40, "daylight_through_a_10_nm_film_percent": 43, "width_of_hyperbolic_range_eV": 0.21, "absorption_of_a_small_sphere_in_water_um2_per_um3": {"400 to 700 nm": 22, "700 to 1350 nm": 10}, "mean_interband_ε2_from_800_to_2500_nm": 33}, "ground_state": {"method": "r²SCAN", "program": "dft", "energy_above_hull_meV_per_atom": 85, "magnetic_order": "none"}, "notes_on_the_results": {"notes": ["The free electrons' plasma energy is 3.77 eV (4.1 at 7° from c, 3.9 along b and 3.2 nearly perpendicular to the bc plane). The plasmon is given for light polarised in the direction in which the crystal conducts best. With the transitions between bands, the lowest plasmon lies at 11.37 eV, where that polarisation's ε₁ rises through zero and ε₂, with the free electrons' part, is 0.97.", "For light polarised in the direction in which the crystal conducts best, the ε₂ of the transitions between bands is already over 1 at 0.3 eV, the lowest energy that is looked at, so no onset is given. A clear window, in which it stays under 1 just above the plasmon, is looked for only where the plasmon lies under 5 eV.", "At 633 nm, by axis, ε is −22 + 15i at 34° from a, −12 + 15i at 35° from c and 2.7 + 3.8i along b. Depending on the polarisation, the reflectance runs from 19 to 80%, a contrast of 61 points.", "Between 0.5 and 5 eV, a small sphere of it in water absorbs with its most prominent peak at 1.49 eV, where its cross-section for each volume is 19 μm² per μm³ and ε is −3.0 + 3.3i for the polarisation that absorbs most. By 5 eV that cross-section has risen further, to 64. The sphere's plasmon needs ε₁ near −3.5 and a small ε₂.", "From 2.24 eV to 2.45 eV the crystal is hyperbolic: ε₁ is negative for one polarisation and positive for another, and in both larger in size than ε₂. The loss matters least at 2.36 eV, where ε is −10 + 5.9i at 20° from a and 5.2 + 4.4i along b. Its lower end is set by the positive ε₁, and just beyond it ε is 3.9 + 4.0i along b. Its upper end is set by the positive ε₁, and just beyond it ε is 5.6 + 5.6i along b."]}, "run_times": {"this_property": ["r²SCAN single point with independent-particle optics (11 atoms, 240 k-points, 120-point k-mesh for the optics, 163 bands, k·p interpolation between the k-points): 49 s on 16 vCPUs (AMD EPYC)."]}}